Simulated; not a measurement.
{"formula": "Nb0.75V0.25", "space_group": "Im-3m", "property": "random alloy", "of": {"alloy": "Nb1-xVx", "x": 0.25}, "method": {"name": "r²SCAN on a special quasirandom cell of 60 atoms, at 0 K and without the entropy of mixing", "program": "The DFT code, and icet 4.0 for the arrangement", "known_error": "In our tests on six alloys of two metals, the mixing energy missed the measured or fitted one by 17 meV per atom on average, and by 48 in Cu–Au."}, "notes": ["Neither end member was found to have moments, and the cell was calculated without spin.", "The distances are means over each shared site's 8 nearest atoms.", "The formation energy is relative to bcc Nb and bcc V."], "structure": {"cell": {"a": 3.233}, "sites": [[{"Nb": 0.75, "V": 0.25}, "2a", 0, 0, 0]], "relaxed_in": "r²SCAN", "starting_structure": "one between the relaxed Nb and V, both begun in the structure of Nb, which is a measured one from the Crystallography Open Database"}, "values": {"mixing_energy_meV_per_atom": 48.2, "interaction_parameter_eV_per_shared_site": 0.257, "formation_energy_eV_per_atom": 0.048, "density_g_per_cm3": 8.1, "volume_Å3_per_atom": 16.89, "volume_above_vegards_law_percent": 1.0, "mean_nearest_neighbour_distances_Å": {"Nb–Nb": 2.83, "Nb–V": 2.78, "V–V": 2.71}}, "ground_state": {"method": "r²SCAN", "program": "dft", "energy_above_hull_meV_per_atom": 72}, "notes_on_the_results": {"notes": ["Among measured and predicted phases the hull is of Nb in its lowest form and NbV2 (P6_3/mmc), and lies 24 meV per atom below the end members in this structure, from which the mixing energy is taken.", "The mixing energy takes the end members on the cell's own k-points, and would be 48.5 meV per atom with them on their usual meshes. In our tests on small cells of metals, the k-points left errors of up to 4 meV per atom in the mixing energy.", "The structure is the supercell's average, in Nb's symmetry, and the atoms lie up to 0.18 Å from its sites. A learned potential took the relaxation's first steps, and DFT finished it.", "Another structure of this formula, one from Alexandria in space group Cmcm, lies 12 meV per atom below the crystal. That structure has a formation energy of 0.036 eV per atom and 17.1 Å³ per atom, and is listed with 8 atoms in its primitive cell. On its own mesh of k-points, that structure's gap is zero in r²SCAN (a full calculation may find another magnetic order, and a gap that differs by about 1 eV)."]}, "run_times": {"this_property": ["r²SCAN single point, 14 runs: from 1 s (1 atom, 8×8×8 k-mesh, spin-polarised) to 19 s (1 atom, 6,000 k-points) on 4 vCPUs, summing to 76 s.", "r²SCAN single point (60 atoms, 100 k-points): 9.1 min on 16 vCPUs (AMD EPYC).", "r²SCAN relaxation, 7 runs (1 atom): from 5 s (17×17×17 k-mesh, 5 steps) to 29 s (26×26×26 k-mesh, spin-polarised, 4 steps) on 4 vCPUs (AMD EPYC), summing to 83 s.", "r²SCAN relaxation (60 atoms, 48 k-points, 6 steps): 22 min on 16 vCPUs (AMD EPYC).", "r²SCAN single point with band energies, 2 runs (1 atom): 1 s (15×15×15 k-mesh, bands at 467 k-points) and 3 s (14×14×14 k-mesh, bands at 376 k-points) on 4 vCPUs.", "The learned potential PET-OMat, first guess at the structure, which DFT may not use (1 atom): 11 s on 4 vCPUs (Intel Xeon).", "The learned potential PET-MAD, relaxations of the shaken end members, with the choice of their supercell (60 atoms): 46 s on 4 vCPUs (Intel Xeon).", "icet and the learned potential PET-MAD, search for a special quasirandom structure, and its relaxation to start DFT from (60 atoms): 30 s on 4 vCPUs (Intel Xeon).", "Together these used 8.7 vCPU-hours.", "Its runs, timed or not, include those on its pure end members."]}}